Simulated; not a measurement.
{"formula": "CuFeAsO6", "space_group": "C2/c", "property": "magnetic ordering temperature, exchange couplings and magnons", "method": {"name": "r²SCAN+U (U = 3 eV on Cu and 2.5 eV on Fe) fit to collinear orders' energies, with a classical Monte Carlo", "program": "The DFT code and UppASD 6.0.2", "known_error": "On oxides and fluorides with a U it was mostly too low, and came within a quarter of the measured ordering temperature for 7 of 9 in our first test but only 1 of 11 in a second, where it gave 0.1 to 2 times the measured one, and it was far too high for a ferromagnetic iodide."}, "notes": ["These values belong to the calculated collinear order, which may well not be the real one, and another order would have others.", "The couplings are from the energies of collinear orders, with the relaxed crystal held. 23 runs were made, in cells of up to 72 atoms. The k-meshes have 18 to 32 points.", "The magnons are from linear spin-wave theory without anisotropy.", "Without a U, this fit gave KCuF₃ five times its measured temperature, so with spins on Cu its temperatures may be far too high.", "The Curie–Weiss temperature is much rougher than an ordering temperature, and can have the wrong sign where couplings compete.", "A coupling's neighbours are the number of such pairs that an atom of its first site has, on average.", "With a U the couplings and magnons may still be too strong. Classical spins order too low, which can hide that in the temperature.", "The remaining notes are on the crystal's structure and ground state.", "In our tests on ten oxides and oxychlorides of divalent Cu, the gap in r²SCAN with a U missed measured ones by 0.4 eV on average, and was from 1.0 too narrow to 0.4 too wide.", "r²SCAN+U can choose the wrong magnetic order, or give one to a crystal that really has none.", "Where Cu is beyond divalent, the gap and the moments can be false: r²SCAN with a U gave both to LaCuO₃, whose films are paramagnetic metals (Wang et al., arXiv:2504.07369, 2025).", "With a U, an order of the d orbitals can distort a crystal far more than it really does."], "caution": "Some of these results are doubtful; see the notes after them.", "structure": {"cell": {"a": 4.913, "b": 8.123, "c": 8.956, "beta": 96.36}, "sites": [["Cu", "4a", 0, 0, 0], ["Fe", "4e", 0, 0.3332, 0.25], ["As", "4e", 0, 0.668, 0.25], ["O", "8f", 0.1106, 0.4998, 0.1377], ["O", "8f", 0.1585, 0.1802, 0.6358], ["O", "8f", 0.1676, 0.1779, 0.1366]], "relaxed_in": "r²SCAN+U (U = 3 eV on Cu and 2.5 eV on Fe)", "starting_structure": "a calculated one from the Alexandria database"}, "values": {"neel_temperature_K": 28, "mean_field_temperature_K": 49, "curie_weiss_temperature_K": -37, "model_keeps_the_order": true, "magnon_bandwidth_meV": 28, "fastest_magnon_speed_km_per_s": 4.1, "slowest_magnon_speed_km_per_s": 1.1, "mean_spins_with_what_they_induce_μB": {"Cu": 1.0, "Fe": 3.0}, "chief_couplings": [{"pair": "Cu–Fe", "distance_Å": 3.51, "neighbours": 2, "spins": "opposed", "J_meV": -4.28}, {"pair": "Cu–Fe", "distance_Å": 3.76, "neighbours": 2, "spins": "parallel", "J_meV": -0.54}, {"pair": "Cu–Fe", "distance_Å": 5.83, "neighbours": 2, "spins": "opposed", "J_meV": 0.17}, {"pair": "Cu–Fe", "distance_Å": 5.86, "neighbours": 2, "spins": "opposed", "J_meV": 0.79}, {"pair": "Cu–Cu", "distance_Å": 4.75, "neighbours": 2, "spins": "opposed", "J_meV": -0.57}, {"pair": "Cu–Cu", "distance_Å": 4.75, "neighbours": 2, "spins": "opposed", "J_meV": -0.53}, {"pair": "Cu–Cu", "distance_Å": 4.91, "neighbours": 2, "spins": "parallel", "J_meV": 0.22}, {"pair": "Cu–Cu", "distance_Å": 6.27, "neighbours": 2, "spins": "parallel", "J_meV": -0.08}, {"pair": "Cu–Cu", "distance_Å": 6.34, "neighbours": 4, "spins": "opposed", "J_meV": -1.3}, {"pair": "Fe–Fe", "distance_Å": 4.75, "neighbours": 4, "spins": "opposed", "J_meV": -1.4}, {"pair": "Fe–Fe", "distance_Å": 4.91, "neighbours": 2, "spins": "parallel", "J_meV": -0.5}, {"pair": "Fe–Fe", "distance_Å": 5.23, "neighbours": 2, "spins": "parallel", "J_meV": 0.91}]}, "ground_state": {"method": "r²SCAN+U", "program": "dft", "energy_above_hull_meV_per_atom": 140, "magnetic_order": "antiferromagnetic", "kind_of_order_is_decided_in_this_method": false}, "notes_on_the_results": {"notes": ["They are fitted to E = −Σ J e·e over pairs of unit vectors, so a positive J favours parallel spins. There are 16 couplings, out to 6.3 Å, which take in those of longer bonds. Of the couplings, 4 are too small to tell from none, and taken as none. The fit has no separate term for one bond within that reach, at 6.24 Å, so its coupling is either missing or taken in by others. The fit misses the energies by 0.06 meV per spin, where those energies span 13 meV per spin.", "All of one atom's couplings add up to: Cu +13.2, Fe +11.9 meV. In such a sum each counts as positive where it favours this order. In the model, parallel spins lie 13 meV per spin above this order, with the structure held.", "In the model this order is stable against every small turn, so no spiral, canting or other order lies lower.", "With the same couplings, quantum spins that all had one S would have mean-field and Curie–Weiss temperatures (S + 1)/S times as large as these classical ones. But the model's moments differ in size, and if the real spins do too, no such factor holds.", "The remaining notes are on the crystal's structure and ground state.", "The crystal's relaxation began in space group P-31c with 18 atoms in the primitive cell, and didn't keep that symmetry.", "The magnetic order is undecided, since the lowest states are too close to rank with confidence.", "Against the structure on which the magnetic orders were first compared, the lowest one's relaxation strains the crystal by up to 5.4% and shifts atoms by up to 0.11 Å."]}, "run_times": {"this_property": ["r²SCAN+U single point, 23 runs (spin-polarised): from 16 s to 75 s (both of those: 72 atoms, 18 k-points) on 16 vCPUs, summing to 15 min.", "UppASD, classical Heisenberg Monte Carlo temperature scan with the model's ground state and spin waves (8 spins and 72 couplings per cell, supercells of some thousands of spins): 31 s on 16 vCPUs (AMD EPYC).", "Together these used 4.0 vCPU-hours."]}}